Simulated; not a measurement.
{"formula": "C20H14N2O", "space_group": "P-1", "property": "orbital make-up of the electronic states", "method": {"name": "r²SCAN+rVV10, with Löwdin's projections of the states", "program": "our DFT code", "known_error": "In our tests on 61 crystals, our DFT code and VASP agreed within 0.05 eV on a centre and 1 point on a share nine times in ten, but another choice of orbitals often changes a share by 10 to 60% of itself, and typically moves a centre by 0.1 eV, or by 0.3 for an early metal's d and 0.7 for a metal's p."}, "notes": ["Our DFT code projects the states on free atoms' orbitals, made orthogonal by Löwdin's method, and our own script averages over energy, so counts and shares are approximate.", "A shell's centre is the mean energy of the middle 80% of its filled states, over all its element's atoms, and its marks are the means around their 10% and 90% points. Its count includes its share of the bonds, so a formally empty shell has one too.", "Energies are from the valence-band top, and states are counted down to −12 eV. A shell may have gaps between its marks, so its centre is a mean and needn't be a level. Weight in a distant band can pull a mark far out, and the centre too.", "The shares of the highest filled and the lowest empty state are means over any states that are degenerate with them. Those within 0.3 eV can differ, since a flatter band nearby can outweigh that state.", "The rest of the states lies in shells that aren't named, such as most elements' outer s, or in no orbital, as between the atoms.", "The remaining notes are on the crystal's structure and ground state.", "In a crystal of molecules, the gap in r²SCAN+rVV10 was typically 35 to 45% narrower than by G₀W₀ in our tests."], "caution": "Some of these results are doubtful; see the notes after them.", "values": {"filled_shells": {"C 2p": {"electrons_per_atom": 2.8, "centre_eV": -4.78, "lower_mark_eV": -9.6, "upper_mark_eV": -1.0}, "H 1s": {"electrons_per_atom": 0.7, "centre_eV": -5.75, "lower_mark_eV": -9.8, "upper_mark_eV": -3.1}, "O 2p": {"electrons_per_atom": 4.6, "centre_eV": -3.45, "lower_mark_eV": -6.8, "upper_mark_eV": -0.8}, "N 2p": {"electrons_per_atom": 3.1, "centre_eV": -4.99, "lower_mark_eV": -10.1, "upper_mark_eV": -0.9}}, "shares_within_0.3_eV_of_the_valence_band_top_percent": {"C 2p": 72, "N 2p": 20, "O 2p": 6, "the rest": 1}, "shares_within_0.3_eV_of_the_conduction_band_bottom_percent": {"C 2p": 62, "N 2p": 18, "O 2p": 16, "the rest": 3}, "shares_of_the_highest_filled_state_percent": {"C 2p": 76, "N 2p": 18, "O 2p": 5, "the rest": 1}, "shares_of_the_lowest_empty_state_percent": {"C 2p": 61, "N 2p": 19, "O 2p": 16, "the rest": 4}}, "structure": {"cell": {"a": 8.347, "b": 9.529, "c": 10.399, "alpha": 112.67, "beta": 102.96, "gamma": 97.04}, "sites": [["C", "2i", -0.003, 0.2416, 0.0134], ["C", "2i", 0.0565, 0.2109, 0.1338], ["C", "2i", 0.079, 0.21, 0.9069], ["C", "2i", 0.1164, 0.6777, 0.4032], ["C", "2i", 0.1376, 0.8356, 0.4906], ["C", "2i", 0.2008, 0.6302, 0.2981], ["C", "2i", 0.198, 0.1479, 0.1477], ["C", "2i", 0.2207, 0.1459, 0.9198], ["C", "2i", 0.2451, 0.945, 0.472], ["C", "2i", 0.279, 0.1141, 0.0404], ["C", "2i", 0.2787, 0.18, 0.7042], ["C", "2i", 0.3044, 0.7415, 0.2786], ["C", "2i", 0.2986, 0.34, 0.7365], ["C", "2i", 0.305, 0.104, 0.8045], ["C", "2i", 0.304, 0.3479, 0.6031], ["C", "2i", 0.3207, 0.4789, 0.8618], ["C", "2i", 0.327, 0.8995, 0.3649], ["C", "2i", 0.3275, 0.4911, 0.5922], ["C", "2i", 0.3448, 0.618, 0.8492], ["C", "2i", 0.3474, 0.6246, 0.7156], ["H", "2i", -0.0077, 0.2366, 0.2174], ["H", "2i", 0.0323, 0.5915, 0.4165], ["H", "2i", 0.0319, 0.2327, 0.8127], ["H", "2i", 0.0698, 0.873, 0.5709], ["H", "2i", 0.1129, 0.7095, 0.9973], ["H", "2i", 0.1846, 0.507, 0.2308], ["H", "2i", 0.2442, 0.1265, 0.2428], ["H", "2i", 0.3189, 0.4759, 0.9646], ["H", "2i", 0.3314, 0.4945, 0.4899], ["H", "2i", 0.3698, 0.7055, 0.1965], ["H", "2i", 0.3636, 0.7272, 0.9439], ["H", "2i", 0.367, 0.7377, 0.7126], ["H", "2i", 0.3884, 0.0639, 0.0497], ["H", "2i", 0.409, 0.9864, 0.3511], ["O", "2i", 0.3977, 0.0116, 0.7923], ["N", "2i", 0.272, 0.1076, 0.5604], ["N", "2i", 0.2839, 0.2048, 0.4966]], "relaxed_in": "r²SCAN+rVV10", "starting_structure": "a measured one from the Crystallography Open Database"}, "ground_state": {"method": "r²SCAN+rVV10", "program": "our DFT code", "energy_above_hull_meV_per_atom": 224, "magnetic_order": "none"}, "notes_on_the_results": {"notes": ["What a shell has below the lowest energy that is counted, as in the 2s bands of N, O and F, is left out, so its count can be short. That limit may run through a band here, so the marks and centres of N 2p may depend on it.", "The remaining notes are on the crystal's structure and ground state.", "Its volume ends 7% smaller than in the measured structure from which it began. The calculation leaves out thermal and zero-point expansion."]}, "run_times": {"this_property": ["Our DFT code, r²SCAN+rVV10 single point with density of states (74 atoms, 36 k-points, 294-point k-mesh for the density of states): 5.0 min on 16 vCPUs (Intel Xeon)."]}}